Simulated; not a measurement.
{"formula": "YNi2Ge2", "space_group": "I4/mmm", "property": "electric field gradients and quadrupole couplings", "method": {"name": "r²SCAN", "program": "our DFT code", "known_error": "In our tests on 74 crystals, 83 quadrupole couplings of various elements lay typically 10% from the measured ones, and within 25% four times in five, though small ones can be far off."}, "notes": ["The gradients are for atoms at rest. Vzz is the tensor's principal value of largest size. A coupling is the size of eQVzz/h, for the isotope's tabulated quadrupole moment Q (Stone, IAEA, INDC(NDS)-0833, 2021).", "The gradient at Ni is less sure than the known error says. In our repeats of gradients over 0.3 × 10²¹ V/m² that passed our other checks, our DFT code's and VASP's sizes differed by over a quarter at 17 of 48 sites of Ni and 12 of 44 of Ir, against 4% of all others."], "caution": "Some of these results are doubtful; see the notes after them.", "structure": {"cell": {"a": 4.045, "c": 9.715}, "sites": [["Y", "2a", 0, 0, 0], ["Ni", "4d", 0, 0.5, 0.25], ["Ge", "4e", 0, 0, 0.3702]], "relaxed_in": "r²SCAN", "starting_structure": "a calculated one from the Materials Project"}, "values": {"sites": {"Y": {"Vzz_1e21_V_per_m2": -1.16, "asymmetry": 0.0}, "Ni": {"Vzz_1e21_V_per_m2": 0.6, "asymmetry": 0.0, "isotope": "61Ni", "quadrupole_coupling_size_MHz": 2.36, "highest_NQR_line_MHz": 1.18}, "Ge": {"Vzz_1e21_V_per_m2": 7.72, "asymmetry": 0.0, "Vzz_axis": "along c (towards a neighbouring Ge)", "isotope": "73Ge", "quadrupole_coupling_size_MHz": 36.6, "highest_NQR_line_MHz": 6.1}}}, "ground_state": {"method": "r²SCAN", "program": "our DFT code", "energy_above_hull_meV_per_atom": 0, "magnetic_order": "none"}, "notes_on_the_results": {"notes": ["By Löwdin's projections, Ge's p orbital along the axis of Vzz holds 0.95 electrons, and the two across it 1.13 each on average. These counts move charge from anions to cations, so they compare only between sites with like neighbours, and to about 0.03 electron. So small an imbalance says little about the gradient.", "At Y and Ni, a coarser mesh of k-points may change the gradient by up to a quarter, or by 0.04 × 10²¹ V/m² where it is small."]}, "run_times": {"this_property": ["Our DFT code, r²SCAN single point with electric field gradients, 2 runs (5 atoms): 11 s (2,304 k-points) and 20 s (4,800 k-points) on 4 vCPUs (AMD EPYC).", "Our DFT code, r²SCAN single point (5 atoms, 1,125 k-points): 15 s on 4 vCPUs (AMD EPYC).", "Together these used 3.1 vCPU-minutes."]}}